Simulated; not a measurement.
{"what": "the O 1s, Al 2p and In 3d XPS lines at a defect", "defect": "a vacancy of O", "passivant": "2 H", "place": "0.6 Å into the amorphous In₃GaZn₂O₈ from interface 2, amorphous In₃GaZn₂O₈ over amorphous Al₂O₃", "stack": "amorphous Al₂O₃ on amorphous In₃GaZn₂O₈", "model": "The clean cell has 270 atoms and is 11.0 × 11.0 Å in the plane. It repeats 15 Å of amorphous In₃GaZn₂O₈ and 12 Å of amorphous Al₂O₃, with no vacuum. The periodic stack has 15 Å of amorphous In₃GaZn₂O₈ and 12 Å of amorphous Al₂O₃, with two abrupt interfaces and no hydrogen. Both glasses were melted and quenched together, with walls to keep their cations from mixing, on the learned potential NEP89, and then annealed on the learned potential PET-MAD, while a restraint kept the layers from polarising along the normal. This one was chosen from 8 that r²SCAN relaxed, by their energies, gaps, built-in fields and odd coordinations. It was quenched as InGaZnO₄, and In then replaced half of the Ga, evenly in depth and on the sites with more neighbours. r²SCAN aged it by keeping whichever of 882 local disturbances lowered it, and relaxed its atoms and its period at a fixed area. The glass rearranged on that replacement, with atoms moving by up to 2.1 Å, so a site may have other neighbours than in the InGaZnO₄ stack. It is one model of many possible local structures.", "method": "XPS binding energies by ΔSCF in VASP 6.6.1, with plane waves to 420 eV and PAW potentials, in the screened hybrid HSE06, the meta-GGA r²SCAN and the GGA PBEsol, each self-consistent. A binding energy is the total energy with one core electron taken from one atom, less the ground state's, with the atoms held. The valence electrons relax about the hole. The hole is spherical and has no spin, and the other core electrons are frozen, so there are no multiplets, spin–orbit splittings, satellites or widths. The structures were relaxed beforehand in our DFT code's HSE06. The runs have the one k-point (¼, ¼, ¼). The electron leaves the cell, and the hole's periodic images are removed by this study's own solution of Komsa and Pasquarello's model, with the layers' calculated optical permittivities. That leaves a lone hole at its nearest interface, with the thick layer on each side going on for ever, and with any layer of under 8.5 Å between them as it is. No layer has free carriers. The defect has the lowest form that a search found near its site, from starts that were built by rule or proposed by learned potentials. It's named as it was built, and its bonds show what it became. Only a few of the added and near atoms have a hole. Most near ones were picked for a bond to an added atom or for the largest change of their potential in our DFT code, so they aren't typical. Each charge has the spin that a search for lower electronic states found in our DFT code, and keeps it with the hole. Of the charges that stayed at the defect, those given are up to three that HSE06 has lowest as the Fermi level crosses the upper half of the gap of amorphous In₃GaZn₂O₈, with the one at its top, and the neutral one of a bare O vacancy. None under −4 was tried, and those over +4 only for some impurities and added protons. The defect's own images are removed by that model too, with static permittivities, and its cell is lined up with the clean stack at the far atoms. The PAW files are Al_GW, Ga_d, H, In_d, O and Zn. VASP's warning from BRMIX comes once, as a charged cell's run starts from neutral atoms' densities, and is harmless there. Where mixing didn't settle, a run went on by direct minimisation, and any error from FEXCP is that first try's.", "known_errors": "Against measurements, this study's HSE06 values (r²SCAN's at metals) were off on average by 0.32 eV (28.4%) in 55 shifts of atoms at interfaces or defects (with the right sign in 50 of the 51 of 0.3 eV or more), 0.33 eV (12.1%) in 16 shifts between layers (with the right sign in 16 of the 16 of 0.3 eV or more) and 0.42 eV (42% of a typical shift of 1 eV) in 38 lines counted from another element's or from a metal's Fermi level. Our marks are 25% with nine right signs in ten for each of the first two groups, and 0.5 eV for the third. By those, the first misses. Without GeO₂'s values, whose miss led us to change Ge's PAW file, the first group was 0.29 eV (26.6%) off, and the first misses. 49 more measured values have no calculated one. A measured peak's assignment to a bonding is itself often inferred, and some were measured on another shell, as Ga's and Ge's 3d. Of the shifts in the first two groups, O's 12 were 0.50 eV (32.1%) off; In's 2 were 0.20 eV (41%) off, too small. As a test of the frozen core, HSE06's shifts between gas molecules were set against all-electron ΔSCF in PySCF: O 1s was, on average over 15 shifts, 0.02 eV (1%) off; Al 2p was, on average over 2 shifts, 0.15 eV (12%) off; In 3d was, in one shift, within 0.01 eV (1%). In r²SCAN, a cell of twice the area moved six shifts in three clean stacks by up to 0.04 eV (4% of a shift of 1 eV), and a 4 × 4 mesh of k-points by up to 0.01. A shift between two layers includes this model's interface dipole. Its error can only be judged from the band offsets, which have the functional's own error too. Over this study's defects the size checks average 0.02, 0.03 and 0.07 eV at charges 0, ±1 and ±2 (about 9, 3 and 6% of the initial-state changes), though far-reaching forms have none. At ±3 and ±4, where few have one, the correction for the defect's images averages 0.4 eV (25%). No higher charge has one, so those are the least sure. ", "notes": ["With the defect in charge +4, the passivant has left the vacancy's neighbours, and bonds only to O73 and O121; 23 bonds beyond the defect's own atoms have formed or broken, so the changes include a rearrangement of the stack."], "conventions": "A shift is positive where the binding energy is higher, and counts from a layer's mean line in the clean stack: O 1s and In 3d from that of the amorphous In₃GaZn₂O₈ and O 1s and Al 2p from that of the amorphous Al₂O₃. A mean line is that of the layer's regular inner atoms, with their mean initial state and the mean screening of up to three of them. A shift's initial-state part is that of the core's Kohn–Sham level in the ground state, and its final-state part is the rest, which comes from how the hole is screened. Where both layers have an element, each atom's shift counts from the layer in which it lies. No shift between the two layers is given, since this model's interface dipole is probably far from a real stack's. Each binding energy is calculated as a difference from the same line in a gas, and put on an absolute scale by the measured O 1s at 539.9 eV in H₂O (as given in Huang, J. Chem. Theory Comput., 20, 7990, 2024) and Al 2p at 79.33 eV in Al(C₅H₇O₂)₃ (as given in Schaaf, Lawrence Berkeley Laboratory preprint LBL-4176, 1975, on an old scale that is probably about 0.2 eV low). A shift uses no measured value. The valence edge of amorphous In₃GaZn₂O₈ is its bulk's, at the layer's middle in the clean stack, in each functional's own bands, and a crystal's includes spin–orbit coupling. Its distance from this cell's last filled level is our DFT code's, with r²SCAN's for PBEsol. A measurement from the Fermi level is higher by that level's height over the edge. An IAO charge is an atom's charge in our DFT code's intrinsic atomic orbitals, in HSE06, without the hole. Atoms keep their numbers in the clean stack. A depth counts from the plane that divides two layers, which an interface's own atoms can lie on either side of. Interface 1 is amorphous In₃GaZn₂O₈ under amorphous Al₂O₃. Interface 2 is amorphous In₃GaZn₂O₈ over amorphous Al₂O₃. Added atoms follow the last. A change is an atom's binding energy with the defect, less its own in the clean stack. Places in Å count from the defect's centre, with z across the layers. In the model of the images the defect is three Gaussian charges of either sign, at that centre and 4 Å above and below it, which add up to its own and are fitted to the far atoms' levels.", "mean_lines_of_the_clean_stack": [{"line": "In 3d", "layer": "amorphous In₃GaZn₂O₈", "inner_atoms": 18, "of_which_a_hole_counts_in_the_mean": 3, "shift_eV": "the zero", "In 3d binding energy from the valence edge of amorphous In₃GaZn₂O₈, less that of gaseous InCl₃ from the vacuum, eV": {"HSE06": -11.09, "r²SCAN": -10.31, "PBEsol": -10.1}, "standard_deviation_of_their_initial_state_shifts_in_PBEsol_eV": 0.25, "slope_of_the_layer's_initial_state_shifts_along_z_in_PBEsol_eV_per_nm": 0.07, "part of the line that is screening by the other layers, in the continuum model, eV": 0.03}, {"line": "O 1s", "layer": "amorphous In₃GaZn₂O₈", "inner_atoms": 47, "of_which_a_hole_counts_in_the_mean": 3, "shift_eV": "the zero", "O 1s binding energy from the valence edge of amorphous In₃GaZn₂O₈, eV": {"HSE06": 527.79, "r²SCAN": 528.61, "PBEsol": 528.94}, "standard_deviation_of_their_initial_state_shifts_in_PBEsol_eV": 0.36, "slope_of_the_layer's_initial_state_shifts_along_z_in_PBEsol_eV_per_nm": 0.07, "part of the line that is screening by the other layers, in the continuum model, eV": 0.03}, {"line": "Al 2p", "layer": "amorphous Al₂O₃", "inner_atoms": 25, "of_which_a_hole_counts_in_the_mean": 3, "shift_eV": "the zero", "Al 2p binding energy on a scale that puts the mean O 1s line of the amorphous Al₂O₃ at 531 eV, eV": {"HSE06": 74.49, "r²SCAN": 74.42, "PBEsol": 74.34}, "standard_deviation_of_their_initial_state_shifts_in_PBEsol_eV": 0.36, "slope_of_the_layer's_initial_state_shifts_along_z_in_PBEsol_eV_per_nm": 0.36, "part of the line that is screening by the other layers, in the continuum model, eV": -0.06}, {"line": "O 1s", "layer": "amorphous Al₂O₃", "inner_atoms": 37, "of_which_a_hole_counts_in_the_mean": 3, "shift_eV": "the zero", "standard_deviation_of_their_initial_state_shifts_in_PBEsol_eV": 0.4, "slope_of_the_layer's_initial_state_shifts_along_z_in_PBEsol_eV_per_nm": 0.36, "part of the line that is screening by the other layers, in the continuum model, eV": -0.06}], "the_same_atoms_in_the_clean_stack": [{"atom": "O73", "place": "2.1 Å into the amorphous Al₂O₃ from interface 2", "bonds_angstrom": {"Al160": 1.693, "Al166": 1.706}, "bond_angles_degrees": [143], "iao_charge": -0.95, "O 1s shift, eV": {"HSE06": -1.19, "r²SCAN": -1.17, "PBEsol": -1.16}, "parts_of_PBEsol's_shift_eV": {"initial_state": -0.96, "final_state": -0.2}}, {"atom": "O93", "place": "1.0 Å into the amorphous In₃GaZn₂O₈ from interface 2", "bonds_angstrom": {"Zn48": 1.949, "In9": 2.025, "In26": 2.077}, "bond_angles_degrees": [94, 108, 146], "iao_charge": -0.98, "O 1s shift, eV": {"HSE06": -0.39, "r²SCAN": -0.35, "PBEsol": -0.36}, "parts_of_PBEsol's_shift_eV": {"initial_state": -0.44, "final_state": 0.08}}, {"atom": "Al181", "place": "0.4 Å into the amorphous Al₂O₃ from interface 2", "bonds_angstrom": {"O135": 1.736, "O114": 1.737, "O208": 1.774, "O194": 1.779}, "iao_charge": 1.33, "Al 2p shift, eV": {"HSE06": -0.25, "r²SCAN": -0.28, "PBEsol": -0.25}, "parts_of_PBEsol's_shift_eV": {"initial_state": -0.17, "final_state": -0.08}}, {"atom": "In32", "place": "1.1 Å into the amorphous In₃GaZn₂O₈ from interface 2", "bonds_angstrom": {"O256": 2.112, "O135": 2.142, "O209": 2.146, "O80": 2.167, "O257": 2.303, "O109": 2.308}, "iao_charge": 1.23, "In 3d shift, eV": {"HSE06": 0.26, "r²SCAN": 0.27, "PBEsol": 0.26}, "parts_of_PBEsol's_shift_eV": {"initial_state": 0.11, "final_state": 0.15}}], "with_the_defect": [{"charge": "+4", "net_spin_moment_mu_B": 0, "Fermi levels at which our DFT code's HSE06 has it lowest of the charges that stayed at the defect, in eV over the valence edge of amorphous In₃GaZn₂O₈ where that layer comes nearest, in a gap of 2.26 eV": [0.0, 1.67], "place": "0.3 Å into the amorphous In₃GaZn₂O₈ from interface 2", "new_bonds_angstrom": {"Ga5–O238": 1.84, "Ga16–O198": 2.1, "In19–O126": 2.35, "In23–O127": 2.15, "In26–O214": 2.34, "In33–O242": 2.2, "In34–O110": 2.24, "Zn48–O67": 2.03, "Zn58–O195": 2.23, "Zn58–O243": 1.94, "O73–H271": 1.0, "O86–Al185": 2.16, "O121–H272": 1.0, "Al167–O200": 2.12, "Al181–O267": 1.99}, "broken_bonds_angstrom": {"Ga5–O89": 3.13, "In17–O238": 3.06, "In21–O67": 2.68, "In26–O198": 3.35, "In33–O67": 3.56, "In33–O243": 3.37, "In34–O121": 3.38, "In34–O243": 2.71, "Zn48–O247": 2.97, "Zn58–O256": 2.97, "Zn58–O257": 3.87, "Al161–O255": 2.56, "Al184–O200": 2.66}, "atoms_with_a_hole": [{"atom": "O73", "which": "bonded to the added H", "place": "2.0 Å into the amorphous Al₂O₃ from interface 2", "bonds_angstrom": {"H271": 1.001, "Al160": 1.799, "Al166": 1.832}, "bond_angles_degrees": [102, 109, 144], "iao_charge": -0.79, "O 1s shift, eV": {"HSE06": 2.74, "r²SCAN": 2.69, "PBEsol": 2.51}, "parts_of_PBEsol's_shift_eV": {"initial_state": 2.18, "final_state": 0.33}, "change_eV": {"HSE06": 3.93, "r²SCAN": 3.87, "PBEsol": 3.67}, "parts_of_PBEsol's_change_eV": {"initial_state": 3.15, "final_state": 0.52}}, {"atom": "O93", "which": "4.2 Å from the defect's centre", "place": "1.4 Å into the amorphous In₃GaZn₂O₈ from interface 2", "bonds_angstrom": {"Zn48": 1.948, "In9": 2.052, "In26": 2.092}, "bond_angles_degrees": [99, 125, 135], "iao_charge": -0.98, "O 1s shift, eV": {"HSE06": 0.3, "r²SCAN": 0.32, "PBEsol": 0.29}, "parts_of_PBEsol's_shift_eV": {"initial_state": 0.26, "final_state": 0.03}, "change_eV": {"HSE06": 0.69, "r²SCAN": 0.68, "PBEsol": 0.65}, "parts_of_PBEsol's_change_eV": {"initial_state": 0.69, "final_state": -0.04}}, {"atom": "Al181", "which": "3.2 Å from the defect's centre", "place": "1.2 Å into the amorphous Al₂O₃ from interface 2", "bonds_angstrom": {"O114": 1.691, "O208": 1.744, "O194": 1.761, "O267": 1.987}, "iao_charge": 1.35, "Al 2p shift, eV": {"HSE06": 1.7, "r²SCAN": 1.63, "PBEsol": 1.56}, "parts_of_PBEsol's_shift_eV": {"initial_state": 1.58, "final_state": -0.02}, "change_eV": {"HSE06": 1.95, "r²SCAN": 1.91, "PBEsol": 1.81}, "parts_of_PBEsol's_change_eV": {"initial_state": 1.75, "final_state": 0.06}}, {"atom": "In32", "which": "2.2 Å from the defect's centre", "place": "1.1 Å into the amorphous In₃GaZn₂O₈ from interface 2", "bonds_angstrom": {"O256": 2.055, "O80": 2.068, "O257": 2.119, "O209": 2.12, "O109": 2.325}, "iao_charge": 1.25, "In 3d shift, eV": {"HSE06": 1.18, "r²SCAN": 1.12, "PBEsol": 1.1}, "parts_of_PBEsol's_shift_eV": {"initial_state": 1.02, "final_state": 0.08}, "change_eV": {"HSE06": 0.92, "r²SCAN": 0.86, "PBEsol": 0.83}, "parts_of_PBEsol's_change_eV": {"initial_state": 0.91, "final_state": -0.08}}], "near_atoms_angstrom": {"O257": [-1.43, -1.21, 0.77], "In32": [-1.89, 0.86, 0.81], "O73": [-0.2, -0.11, -2.24], "H272": [0.4, 0.19, 2.43], "Ga5": [0.01, -1.93, 1.63], "O121": [1.08, -0.52, 2.24], "Al160": [1.38, -0.96, -2.15], "O194": [2.34, 0.41, -1.55], "Al166": [-1.02, 1.53, -2.28], "H271": [-0.75, -0.76, -2.77], "O256": [-1.06, 0.87, 2.69], "O208": [0.33, 2.6, -1.78], "Al181": [1.97, 2.13, -1.44], "Zn48": [3.0, -0.38, 2.63], "O93": [3.8, -1.39, 1.17], "O255": [-1.03, -1.91, -3.88], "O139": [-1.6, 1.58, -3.9], "Al191": [-1.18, -3.38, -2.92], "Zn58": [-0.39, -1.39, 4.49], "O231": [0.92, 2.52, 4.22], "O123": [-3.41, -0.27, -3.65], "Al175": [-2.34, -1.11, -4.78]}, "PBEsol's initial-state changes of the near atoms' lines, with no hole, eV": {"O257 1s": 0.35, "In32 3d": 0.91, "O73 1s": 3.15, "Ga5 2p": 0.39, "O121 1s": 1.35, "Al160 2p": 1.44, "O194 1s": 1.3, "Al166 2p": 1.66, "O256 1s": 0.72, "O208 1s": 1.21, "Al181 2p": 1.75, "Zn48 2p": 0.71, "O255 1s": 0.85, "O139 1s": 0.85, "Al191 2p": 0.51, "Zn58 2p": 0.49, "O231 1s": 0.54, "O123 1s": 0.72, "Al175 2p": 0.68}}, {"charge": "+2", "net_spin_moment_mu_B": 0, "Fermi levels at which our DFT code's HSE06 has it lowest of the charges that stayed at the defect, in eV over the valence edge of amorphous In₃GaZn₂O₈ where that layer comes nearest, in a gap of 2.26 eV": [1.67, 2.26], "place": "0.6 Å into the amorphous In₃GaZn₂O₈ from interface 2", "new_bonds_angstrom": {"Ga5–O238": 1.93, "In19–O126": 2.37, "In32–H272": 1.9, "O73–Al181": 2.04, "O93–H271": 0.97, "Al181–H272": 1.73}, "broken_bonds_angstrom": {"Ga5–O89": 3.01, "In17–O238": 2.56, "O97–Al187": 2.38}, "atoms_with_a_hole": [{"atom": "O73", "which": "2.5 Å from the defect's centre", "place": "1.5 Å into the amorphous Al₂O₃ from interface 2", "bonds_angstrom": {"Al160": 1.749, "Al166": 1.76, "Al181": 2.037}, "bond_angles_degrees": [90, 94, 155], "iao_charge": -0.92, "O 1s shift, eV": {"HSE06": 0.38, "r²SCAN": 0.35, "PBEsol": 0.3}, "parts_of_PBEsol's_shift_eV": {"initial_state": 0.47, "final_state": -0.17}, "change_eV": {"HSE06": 1.57, "r²SCAN": 1.53, "PBEsol": 1.47}, "parts_of_PBEsol's_change_eV": {"initial_state": 1.44, "final_state": 0.03}}, {"atom": "O93", "which": "bonded to the added H", "place": "1.0 Å into the amorphous In₃GaZn₂O₈ from interface 2", "bonds_angstrom": {"H271": 0.97, "Zn48": 2.122, "In9": 2.157, "In26": 2.25}, "iao_charge": -0.81, "O 1s shift, eV": {"HSE06": 2.52, "r²SCAN": 2.5, "PBEsol": 2.27}, "parts_of_PBEsol's_shift_eV": {"initial_state": 1.51, "final_state": 0.76}, "change_eV": {"HSE06": 2.91, "r²SCAN": 2.86, "PBEsol": 2.62}, "parts_of_PBEsol's_change_eV": {"initial_state": 1.94, "final_state": 0.68}}, {"atom": "Al181", "which": "bonded to the added H", "place": "0.5 Å into the amorphous Al₂O₃ from interface 2", "bonds_angstrom": {"H272": 1.728, "O114": 1.782, "O208": 1.787, "O194": 1.821, "O73": 2.037}, "iao_charge": 1.23, "Al 2p shift, eV": {"HSE06": 0.54, "r²SCAN": 0.48, "PBEsol": 0.43}, "parts_of_PBEsol's_shift_eV": {"initial_state": 0.77, "final_state": -0.34}, "change_eV": {"HSE06": 0.79, "r²SCAN": 0.75, "PBEsol": 0.68}, "parts_of_PBEsol's_change_eV": {"initial_state": 0.94, "final_state": -0.26}}, {"atom": "In32", "which": "bonded to the added H", "place": "1.1 Å into the amorphous In₃GaZn₂O₈ from interface 2", "bonds_angstrom": {"H272": 1.897, "O256": 2.115, "O209": 2.143, "O80": 2.165, "O257": 2.307, "O109": 2.342}, "iao_charge": 1.16, "In 3d shift, eV": {"HSE06": 0.84, "r²SCAN": 0.82, "PBEsol": 0.78}, "parts_of_PBEsol's_shift_eV": {"initial_state": 0.76, "final_state": 0.02}, "change_eV": {"HSE06": 0.58, "r²SCAN": 0.56, "PBEsol": 0.51}, "parts_of_PBEsol's_change_eV": {"initial_state": 0.65, "final_state": -0.14}}], "near_atoms_angstrom": {"H272": [-1.15, 0.81, 0.22], "Al181": [-0.15, 1.12, -1.15], "O194": [1.1, -0.09, -1.7], "O121": [0.08, -1.01, 2.09], "H271": [2.2, -1.02, -0.2], "O73": [-1.31, -0.23, -2.16], "O114": [0.93, 2.33, -0.42], "Ga5": [-0.94, -2.34, 1.37], "In32": [-3.02, 0.56, 0.47], "O89": [0.06, -2.76, -1.43], "O93": [2.58, -1.73, 0.35], "Zn48": [1.97, -1.13, 2.3], "O257": [-2.65, -1.7, 0.81], "O208": [-1.17, 2.26, -2.07], "O76": [2.99, 0.51, 1.73], "Al177": [2.68, 0.37, -2.39], "Al166": [-2.42, 1.07, -2.59], "O256": [-2.73, 0.34, 2.55], "O214": [3.7, 0.74, -1.0], "In9": [1.7, -3.57, -0.35], "In26": [4.62, -0.92, 0.84]}, "PBEsol's initial-state changes of the near atoms' lines, with no hole, eV": {"Al181 2p": 0.94, "O194 1s": 0.62, "O121 1s": 0.65, "O73 1s": 1.44, "O114 1s": 0.23, "Ga5 2p": 0.56, "In32 3d": 0.65, "O89 1s": -0.31, "O93 1s": 1.94, "Zn48 2p": 0.63, "O257 1s": 0.61, "O208 1s": 0.13, "O76 1s": 0.52, "Al177 2p": 0.36, "Al166 2p": 0.64, "O256 1s": 0.48, "O214 1s": 0.41, "In9 3d": 0.38, "In26 3d": 0.64}}], "agreement_of_the_functionals_on_the_changes": {"margin": 0.1, "all methods": {"on_each_atom's_sign": {"agree": 8, "disagree": 0}, "on_each_pair's_order": {"agree": 27, "disagree": 0, "too_close_to_tell": 1}}, "r²SCAN against HSE06": {"on_each_atom's_sign": {"agree": 8, "disagree": 0}, "on_each_pair's_order": {"agree": 27, "disagree": 0, "too_close_to_tell": 1}, "mean_difference": -0.04, "mean_absolute_difference_as_percent_of_the_mean_size": 2.4, "mean_absolute_difference_in_changes_between_atoms_as_percent_of_their_mean_size": 1.5}, "PBEsol against HSE06": {"on_each_atom's_sign": {"agree": 8, "disagree": 0}, "on_each_pair's_order": {"agree": 27, "disagree": 0, "too_close_to_tell": 1}, "mean_difference": -0.138, "mean_absolute_difference_as_percent_of_the_mean_size": 8.2, "mean_absolute_difference_in_changes_between_atoms_as_percent_of_their_mean_size": 7.4}}, "median minutes for one hole on 32 CPUs, with each functional starting from the last one's orbitals": {"PBEsol": 5.6, "r²SCAN": 5.4, "HSE06": 55.4}, "run_times": ["single points of the ground state in VASP, in PBEsol, then r²SCAN, then HSE06, 3 runs (270 to 271 atoms): 5,388 to 8,114 s each on 32 vCPUs (AMD EPYC, Intel Xeon).", "single points with a core hole in VASP, in PBEsol, then r²SCAN, then HSE06, 24 runs (270 to 271 atoms): 1,836 to 5,361 s each on 32 vCPUs (AMD EPYC, Intel Xeon)."]}